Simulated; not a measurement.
{"formula": "Ni(NO3)3", "space_group": "Ima2", "property": "magnetic moments under pressure", "method": {"name": "r²SCAN+U (U = 2.4 eV on Ni), from cells of slightly less and more volume with the shape and atoms relaxed, at 0 K", "program": "dft", "known_error": "In our tests of r²SCAN on three strongly magnetic metals, the net moment's fall with pressure was within 12% of the measured one in two of them, but three times too small in YFe₂, and in 29 crystals whose d ln m/d ln V was 1 or more, another meta-GGA found no magnetic order in half, and typically differed by a factor of two in the rest."}, "notes": ["The remaining notes are on the crystal's structure and ground state.", "r²SCAN+U can choose the wrong magnetic order, or give one to a crystal that really has none."], "caution": "The crystal's structure or ground state is in some doubt; see the notes after the results.", "values": {"log_moment_slope_with_log_volume": 1.34, "hydrostatic_bulk_modulus_GPa": 25.1}, "structure": {"cell": {"a": 11.747, "b": 8.186, "c": 8.562}, "sites": [["Ni", "4a", 0, 0, 0], ["N", "4b", 0.25, 0.0018, 0.0025], ["N", "8c", 0.0023, 0.7234, 0.2304], ["O", "4b", 0.25, 0.6445, 0.515], ["O", "8c", 0.0449, 0.6445, 0.6807], ["O", "8c", 0.0471, 0.6792, 0.3593], ["O", "8c", 0.0711, 0.1472, 0.6645], ["O", "8c", 0.1598, 0.0878, 0.9957]], "relaxed_in": "r²SCAN+U (U = 2.4 eV on Ni)", "starting_structure": "a calculated one from the Alexandria database"}, "ground_state": {"method": "r²SCAN+U", "program": "dft", "energy_above_hull_meV_per_atom": 51, "magnetic_order": "ferromagnetic"}, "notes_on_the_results": {"notes": ["With 2% less and more volume (steps of 0.02 in ln V), and the shape and atoms relaxed, in the same magnetic order, the pressure changes by +0.52 and −0.49 GPa, which is a bulk modulus of 25.1 GPa. Each 1% of volume changes a by 0.33%, b by 0.75% and c by −0.08%.", "The integral of the spin density's size, which is 0.17 μB per atom, changes by −2.68% when squeezed and by +2.67% when stretched, so d ln m/d ln V is 1.34. The net moment doesn't change.", "The remaining notes are on the crystal's structure and ground state.", "The crystal's relaxation began in space group Cc with 26 atoms in the primitive cell, and ended within 0.03 Å of the higher symmetry of space group Ima2.", "The crystal comes out as a metal with its U, which suits insulators: a U favours moments, and an order of charges or orbitals that would open a gap can be missed."]}, "run_times": {"this_property": ["r²SCAN+U relaxation in a fixed cell, 9 runs (26 atoms, 6×6×6 k-mesh, spin-polarised): from 2.3 min (4 steps) to 3.8 min (6 steps) on 16 vCPUs (AMD EPYC), summing to 25 min."]}}